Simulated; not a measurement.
{"formula": "SrMg3SiN4", "space_group": "I4_1/a", "property": "relaxed structure and ground state", "method": {"name": "LAK", "program": "VASP 6.6.1", "in_general": "The crystal is relaxed with density functional theory in VASP, a plane-wave PAW code, using LAK, a meta-GGA functional, with spin. DFT starts from a learned potential's guess (PET-MAD or PET-OMat) where that lies near the starting structure, and from the starting structure too where the guess goes far. A few collinear magnetic orders are tried wherever a moment survives, and the relaxation keeps the starting symmetry unless such an order lowers it. All this is at 0 K, for perfectly ordered crystals, without zero-point energy, spin–orbit coupling, a Hubbard U or long-range dispersion forces. VASP gives the energies, forces and stresses, and our own optimiser moves the atoms and the cell, with the stress corrected for the finite cutoff."}, "values": {"volume_Å3_per_atom": 12.55, "density_g_per_cm3": 3.6, "formation_energy_eV_per_atom": -1.098, "band_gap_eV": 3.4, "least_direct_gap_eV": 3.73, "magnetic_order": "none"}, "structure": {"origin_choice": 2, "cell": {"a": 11.552, "c": 13.538}, "sites": [["Sr", "16f", 0.2401, 0.0093, 0.3223], ["Mg", "16f", 0.0053, 0.392, 0.8199], ["Mg", "16f", 0.0226, 0.4109, 0.5603], ["Mg", "16f", 0.0263, 0.4048, 0.0623], ["Si", "16f", 0.0349, 0.4267, 0.3071], ["N", "16f", 0.0451, 0.0951, 0.4178], ["N", "16f", 0.0531, 0.0778, 0.2002], ["N", "16f", 0.079, 0.0747, 0.6855], ["N", "16f", 0.0923, 0.0876, 0.9476]], "relaxed_in": "LAK", "starting_structure": "a measured one from the Crystallography Open Database", "before_relaxation": {"space_group": "I4_1/a", "origin_choice": 2, "cell": {"a": 11.495, "c": 13.512}, "sites": [["Sr", "16f", 0.2409, 0.0068, 0.3196], ["Mg", "16f", 0.0063, 0.3931, 0.8193], ["Mg", "16f", 0.0213, 0.4104, 0.5607], ["Mg", "16f", 0.0249, 0.4056, 0.0623], ["Si", "16f", 0.0331, 0.4247, 0.3075], ["N", "16f", 0.0473, 0.0947, 0.4196], ["N", "16f", 0.0554, 0.0783, 0.1985], ["N", "16f", 0.0786, 0.0765, 0.6862], ["N", "16f", 0.0904, 0.0852, 0.9469]]}}, "measured": ["Measured at an unlisted temperature: a = 11.495 Å and c = 13.512 Å (Schmiechen et al., Chemistry of Materials, 2014; COD 4001936). The relaxed volume is 1.2% larger. In the measured cell, the relaxed fractional coordinates put every atom within 0.05 Å of its measured place."], "notes_on_the_results": {"notes": ["Relaxed SrMg₃SiN₄: space group I4_1/a, 72 atoms in the primitive cell, 12.55 Å³ per atom, 3.60 g/cm³", "Neighbours: Sr has 8 N (7 at 2.66 to 2.96 and 1 at 3.39 Å), 8 Mg at 3.18 to 3.46 Å, 3 Si (1 at 3.21, 1 at 3.22 and 1 at 3.27 Å) and 2 Sr at 3.39 Å [3 more N at 3.71 to 3.81 Å]. Mg1 has 5 N (4 at 2.07 to 2.23 and 1 at 2.85 Å), 1 Si at 2.75 Å and 1 Mg at 2.86 Å. Mg2 has 4 N at 2.00 to 2.16 Å [MgN₄, with angles of 83 to 123°]. Mg3 has 4 N at 2.06 to 2.25 Å [MgN₄, with angles of 96 to 120°]. Si has 4 N (2 at 1.77, 1 at 1.78 and 1 at 1.79 Å) [SiN₄ tetrahedron, angles 104 to 116°]. N1 has 1 Si at 1.78 Å, 4 Mg (3 at 2.07 to 2.16 and 1 at 2.85 Å) and 2 Sr at 2.78 and 3.39 Å. N2, N3 and N4 have 1 Si at 1.77 to 1.79 Å, 3 Mg at 2.00 to 2.25 Å and 2 Sr at 2.66 to 2.96 Å. The shortest Mg–Mg distance is 2.68 Å and Mg–Si 2.68 Å.", "Formation energy: −1.098 eV per atom, from fcc Sr (space group Fm-3m), hcp Mg (space group P6_3/mmc), Si (space group Fd-3m) and N₂ molecules.", "Magnetism: no moments survive from a start with parallel spins.", "Band gap (LAK): 3.40 eV, indirect, from a point near k = (0, 0, 0.83) to Γ. The least direct gap is 3.73 eV, at Γ. Here k is in the reciprocal axes of the conventional cell."]}, "run_times": {"this_calculation": ["The learned potential PET-MAD, first guess at the structure, which DFT may not use (72 atoms): 14 s on 4 vCPUs (AMD EPYC).", "VASP, LAK single point, 2 runs (72 atoms): 14 min (3×3×3 k-mesh) and 16 min (2×2×2 k-mesh, spin-polarised, light settings) on 16 vCPUs (AMD EPYC).", "The learned potential PET-OMat, finite-difference Hessian to precondition DFT's relaxation (72 atoms): 14 s on 4 vCPUs (Intel Xeon).", "VASP, LAK relaxation (72 atoms, 2×2×2 k-mesh, 3 steps): 25 min on 16 vCPUs (AMD EPYC).", "VASP, LAK single point with band energies (72 atoms, 16 k-points, bands at 36 k-points): 51 min on 16 vCPUs (AMD EPYC).", "Together these used 28 vCPU-hours."]}}